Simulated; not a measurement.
{"formula": "BaBi6O4(AsO4)4", "space_group": "P-1", "property": "relaxed structure and formation energy", "method": {"name": "r²SCAN", "program": "dft", "known_error": "On oxides and halides in our tests, it missed measured formation enthalpies by 0.07 eV per atom and volumes by 1% on average. Its competing phases and elements may have used any of our builds. Put on one zero, their energies agreed within 0.13 meV per atom in nine of ten, but about one magnetic run in fifty ended in another state."}, "notes": ["A learned potential took the relaxation's first steps, and DFT finished it. No distortion of lower symmetry was looked for, except any that an order of spins or orbitals brings, so the crystal may be unstable against one.", "The values with spin–orbit coupling rest on a further run, with no atom moved. All the others leave it out. In our tests on four compounds of Pb, formation energies lay 0.12 eV per atom below measured enthalpies on average without the coupling, and 0.03 below with it.", "The hull is built from a list of measured and predicted phases of these elements, in the same method. Most of those were relaxed by a learned potential and then loosely by DFT, which in a few left the potential's cell as it was.", "Without spin–orbit coupling, which lowers free atoms of Tl, Pb, Bi and Po, the cohesive energy is too high.", "A label such as Bi1 counts that element's sites, in the structure's order.", "Our list of phases has no other structure of this formula, so none was compared.", "With spin–orbit coupling a gap in r²SCAN is usually too narrow, so it needn't be nearer the real one than the gap without."], "caution": "Some of these results are doubtful; see the notes after them.", "values": {"formation_energy_eV_per_atom": -1.575, "energy_above_hull_meV_per_atom": 0, "cohesive_energy_eV_per_atom": 4.29, "band_gap_eV": 3.88, "gap_is_direct": false, "least_direct_gap_eV": 3.9, "density_g_per_cm3": 7.18, "volume_Å3_per_atom": 15.01, "magnetic_order": "none", "formation_energy_with_spin_orbit_eV_per_atom": -1.478, "band_gap_with_spin_orbit_eV": 3.38, "least_direct_gap_with_spin_orbit_eV": 3.41, "dimensions_of_bonding": 3, "is_polar": false, "nearest_neighbours_Å": {"As–O": 1.68, "Bi–O": 2.14, "Ba–O": 2.64}, "neighbours": {"Ba": "10 O at 2.64 to 3.19 Å", "Bi1": "6 O at 2.14 to 2.78 Å", "Bi2": "6 O (5 at 2.16 to 2.44 and 1 at 2.84 Å) [2 more O at 3.16 to 3.22 Å]", "Bi3": "8 O at 2.26 to 2.81 Å", "As1 and As2": "4 O at 1.68 to 1.71 Å [AsO₄ tetrahedron, angles 105 to 113°]", "O1, O4, O8 and O10": "1 As at 1.69 to 1.70 Å and 2 Bi (1 at 2.24 to 2.44 and 1 at 2.74 to 2.84 Å)", "O2, O3 and O7": "1 As at 1.68 to 1.69 Å, 1 Bi at 2.36 to 2.50 Å and 1 Ba at 2.64 to 2.76 Å", "O5": "1 As at 1.71 Å, 2 Bi at 2.44 and 2.73 Å and 1 Ba at 3.19 Å", "O6": "3 Bi (1 at 2.14, 1 at 2.26 and 1 at 2.34 Å) and 1 Ba at 2.91 Å", "O9": "4 Bi (3 at 2.16 to 2.32 and 1 at 2.65 Å)"}, "shortest_distances_of_other_pairs_Å": {"Ba–As": 3.4, "Bi–Bi": 3.53, "Ba–Bi": 3.97}, "lowest_mixture_of_other_formulas": [{"formula": "BiAsO4", "space_group": "I4_1/a", "share_of_atoms": 0.598, "formation_energy_eV_per_atom": -1.43, "structure_is_from": "the Materials Project"}, {"formula": "Bi24O33(AsO4)2", "space_group": "P222", "share_of_atoms": 0.262, "formation_energy_eV_per_atom": -1.328, "structure_is_by_analogy": true}, {"formula": "Ba3(AsO4)2", "space_group": "R-3m", "share_of_atoms": 0.14, "formation_energy_eV_per_atom": -2.524, "structure_is_from": "the Materials Project"}], "energy_above_that_mixture_meV_per_atom": -18}, "structure": {"cell": {"a": 7.19, "b": 7.91, "c": 9.37, "alpha": 107.18, "beta": 93.46, "gamma": 111.48}, "sites": [["Ba", "1a", 0, 0, 0], ["Bi", "2i", 0.2032, 0.708, 0.6699], ["Bi", "2i", 0.3324, 0.1178, 0.5131], ["Bi", "2i", 0.4393, 0.7959, 0.0802], ["As", "2i", 0.0453, 0.2752, 0.7547], ["As", "2i", 0.3554, 0.4075, 0.2647], ["O", "2i", 0.0583, 0.7961, 0.4318], ["O", "2i", 0.1273, 0.2669, 0.2885], ["O", "2i", 0.135, 0.8212, 0.1513], ["O", "2i", 0.157, 0.5188, 0.8312], ["O", "2i", 0.2149, 0.1702, 0.7555], ["O", "2i", 0.3348, 0.9061, 0.8969], ["O", "2i", 0.3606, 0.3246, 0.0773], ["O", "2i", 0.3849, 0.6408, 0.3164], ["O", "2i", 0.4455, 0.9693, 0.6326], ["O", "2i", 0.4608, 0.6149, 0.6299]], "relaxed_in": "r²SCAN", "before_relaxation": {"source": "a guess, made by putting other elements into another crystal's structure, and relaxing or resizing it with learned potentials", "space_group": "P-1", "cell": {"a": 7.189, "b": 7.957, "c": 9.391, "alpha": 106.97, "beta": 93.32, "gamma": 111.48}, "sites": [["Ba", "1a", 0, 0, 0], ["Bi", "2i", 0.204, 0.7071, 0.6712], ["Bi", "2i", 0.331, 0.1159, 0.5124], ["Bi", "2i", 0.4414, 0.7985, 0.0816], ["As", "2i", 0.0449, 0.2743, 0.7546], ["As", "2i", 0.3549, 0.4071, 0.2645], ["O", "2i", 0.0626, 0.7948, 0.43], ["O", "2i", 0.1232, 0.272, 0.2878], ["O", "2i", 0.1344, 0.8177, 0.1483], ["O", "2i", 0.1626, 0.516, 0.8286], ["O", "2i", 0.2089, 0.1636, 0.7535], ["O", "2i", 0.3352, 0.9034, 0.897], ["O", "2i", 0.3588, 0.3203, 0.0778], ["O", "2i", 0.3919, 0.6407, 0.3141], ["O", "2i", 0.4468, 0.9712, 0.6334], ["O", "2i", 0.4678, 0.6228, 0.6299]]}}, "notes_on_the_results": {"notes": ["Through its 10 O, Ba shares faces with 2 Bi, edges with 4 Bi and 4 As, and corners with 2 Bi. Through its 6 O, Bi1 shares edges with 1 Ba and 4 Bi, and corners with 4 As. Through its 6 O, Bi2 shares a face with 1 Bi, edges with 3 Bi, and corners with 1 Ba, 1 Bi (Bi–O–Bi 124°) and 4 As. Through its 8 O, Bi3 shares faces with 1 Ba and 1 Bi, edges with 1 Ba and 3 Bi, and corners with 1 Bi and 5 As. Through its 4 O, As1 shares an edge with 1 Ba, and corners with 7 Bi. Through its 4 O, As2 shares an edge with 1 Ba, and corners with 6 Bi.", "The formation energy is relative to bcc Ba, rhombohedral Bi, black As (not its usual form) and O₂ molecules.", "The relaxed crystal is itself among the listed phases, one built by analogy with a form of PbBi₆As₄O₂₀.", "No moments survive from a start with parallel spins.", "The band gap is indirect, from a point near k = (0.58, −0.33, 0.36) to a point near k = (0.42, 0.06, −0.11). At their nearest, the two edges' k-points lie 0.25 Å⁻¹ apart. The least direct gap lies at a point near k = (0.43, 0.13, −0.16). Here k is in the reciprocal axes of the conventional cell.", "Its band edges weren't searched for again with spin–orbit coupling, so its gap with that may be too wide.", "Without spin–orbit coupling, a wide gap in r²SCAN of an oxide of Bi is typically within about 10% of the measured edge of absorption."]}, "run_times": {"relaxation_and_ground_state": ["The learned potential PET-MAD, first guess at the structure, which DFT may not use (31 atoms): 21 s on 4 vCPUs (AMD EPYC).", "r²SCAN single point, 2 runs (31 atoms): 20 s (24 k-points, spin-polarised) and 25 s (100 k-points) on 16 vCPUs (AMD EPYC).", "r²SCAN single point (31 atoms, 18 k-points): 23 s on 4 vCPUs (AMD EPYC).", "r²SCAN relaxation (31 atoms, 24 k-points, 8 steps): 25 s on 16 vCPUs (AMD EPYC).", "r²SCAN single point with band energies, 4 runs (31 atoms, 24 k-points): from 14 s (bands at 15 k-points) to 31 s (bands at 108 k-points) on 16 vCPUs (AMD EPYC), summing to 93 s.", "r²SCAN+SOC single point with band energies (31 atoms, 18 k-points, bands at 16 k-points): 39 s on 16 vCPUs (AMD EPYC).", "Together these used 57 vCPU-minutes."]}}